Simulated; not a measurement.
{"formula": "C11H8Cl2N2OS", "space_group": "P-1", "property": "refractive index and optical absorption", "method": {"name": "r²SCAN+rVV10 by independent particles, moved to HSE06's gap, without excitons, local fields, phonons or spin–orbit coupling", "program": "dft", "known_error": "In our tests on three crystals of molecules or rare-gas atoms the refractive index was 6 to 9% too high, partly because their relaxed cells are denser than the measured ones."}, "notes": ["Local fields, which are strong in a molecule or a molecular ion, would lower the index most along its bonds, and can halve the birefringence, though they hardly changed a carbonate's.", "The onsets rest on HSE06's gap, which is too narrow in such crystals, and leave out excitons, which lower a real edge and so take back much of that error, or reverse it. In our two tests, that gap lay 0.3 and 0.4 eV above the measured edge of absorption.", "Coordinates of k are in the reciprocal axes of the conventional cell.", "The remaining notes are on the crystal's structure and ground state.", "In a crystal of molecules, the gap in r²SCAN+rVV10 was typically 35 to 45% narrower than by G₀W₀ in our tests."], "values": {"refractive_index_at_long_wavelengths": 1.82, "electronic_permittivity": 3.31, "refractive_index_at_589_nm": 1.87, "refractive_index_at_589_nm_by_polarisation": {"at 35° from c": 1.7, "nearly perpendicular to the bc plane": 1.84, "at 39° from b": 2.05}, "birefringence_at_long_wavelengths": 0.323, "birefringence_at_589_nm": 0.358, "abbe_number": 23, "onset_of_direct_absorption_at_1_per_μm_eV": 4.47, "onset_above_band_gap_eV": 0.0, "onset_of_direct_absorption_at_10_per_μm_eV": 4.47, "direct_absorption_at_589_nm_per_μm": 0, "efficiency_of_an_ideal_solar_cell_0.5_μm_thick_by_direct_absorption_percent": 0.0}, "structure": {"cell": {"a": 5.311, "b": 10.26, "c": 10.568, "alpha": 86.21, "beta": 85.92, "gamma": 87.33}, "sites": [["C", "2i", 0.0123, 0.1907, 0.1057], ["C", "2i", 0.0683, 0.0494, 0.761], ["C", "2i", 0.1028, 0.1808, 0.6941], ["C", "2i", 0.1201, 0.0314, 0.2689], ["C", "2i", 0.1219, 0.7243, 0.2828], ["C", "2i", 0.1668, 0.15, 0.2026], ["C", "2i", 0.1861, 0.8828, 0.9236], ["C", "2i", 0.2219, 0.0026, 0.8572], ["C", "2i", 0.2895, 0.5124, 0.3559], ["C", "2i", 0.3454, 0.6344, 0.675], ["C", "2i", 0.4885, 0.3305, 0.4236], ["H", "2i", 0.0397, 0.3991, 0.572], ["H", "2i", 0.1337, 0.1728, 0.5912], ["H", "2i", 0.1692, 0.6833, 0.7048], ["H", "2i", 0.2704, 0.2244, 0.7254], ["H", "2i", 0.3177, 0.2093, 0.2267], ["H", "2i", 0.3035, 0.8476, 0.9994], ["H", "2i", 0.3732, 0.0628, 0.88], ["H", "2i", 0.4892, 0.755, 0.512], ["O", "2i", 0.3011, 0.7449, 0.2059], ["N", "2i", 0.1057, 0.6105, 0.3568], ["N", "2i", 0.2802, 0.4128, 0.4409], ["S", "2i", 0.4493, 0.4908, 0.7518], ["Cl", "2i", 0.0694, 0.3394, 0.0232], ["Cl", "2i", 0.3026, 0.9853, 0.396]], "relaxed_in": "r²SCAN+rVV10", "starting_structure": "a measured one from the Crystallography Open Database"}, "ground_state": {"method": "r²SCAN+rVV10", "program": "dft", "energy_above_hull_meV_per_atom": 299, "magnetic_order": "none"}, "notes_on_the_results": {"notes": ["Every transition is moved up by 0.80 eV, which makes the least direct gap 4.47 eV, as in HSE06. That is also its band gap.", "The transition across r²SCAN+rVV10's least direct gap, at the zone-boundary point k = (0.5, 0, 0), is allowed: its Kane energy 2|p|²/m is 1.05 eV, as a mean over polarisations.", "Some polarisation reaches 1 per μm at 4.47 eV, and at 4.62 eV all of them do, a spread of 0.16 eV. The first polarisation lies at 43° from b and the last at 16° from c, 84° apart.", "Up to 11 eV, the mean ε₂, smoothed by 0.1 eV, has 5 peaks, of which the lowest in energy and the most prominent are 2.4 at 4.8 eV, 5.4 at 5.9 eV, 1.8 at 7.5 eV and 2.3 at 9.8 eV."]}, "run_times": {"this_property": ["HSE06 single point with band energies (50 atoms, 12 k-points, bands at 4 k-points): 35 s on 32 vCPUs (Intel Xeon).", "r²SCAN+rVV10 single point with independent-particle optics (50 atoms, 32 k-points, 219 bands, k·p interpolation between the k-points): 43 s on 16 vCPUs (Intel Xeon).", "r²SCAN+rVV10 single point with independent-particle optics (50 atoms, 32 k-points, 1 k-point for the optics, 80 empty bands): 36 s on 16 vCPUs (Intel Xeon).", "Together these used 40 vCPU-minutes."]}}